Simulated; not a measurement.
{"series": "A free film of a compound in the phase antipolar orthorhombic (Pbca) with (001) faces, 4 layers of cations thick, at its crystal's own lattice, bare", "what_changes": "the compound", "about": "These values are gathered from the members' own records, and the series may have further members that aren't given here. A pair of members is compared in the methods that have both. The methods disagree on it if two put it in opposite orders, each by more than any stated margin, and it's otherwise too close to tell if one is within that margin. Signs are counted likewise. A percentage is null where the mean size is within the margin. Agreement between methods doesn't show that they're right.", "quantities": [{"quantity": "the mean surface energy of its two faces, in J/m²", "methods_and_checks": ["Single points, in VASP unless another code is named, on r²SCAN+rVV10 structures that the learned potential PET-MAD searched, at 0 K with static nuclei. One-shot HSE06 is HSE06's energy and levels on r²SCAN+rVV10's orbitals, without self-consistency. r²SCAN+rVV10's bare surface energies, as means over Wulff shapes, against 17 measured on oxides, nearly all by calorimetry on powders: 28% off on average (our mark is 25%), and 7 are too large in size; the changes between them are 79% off (mark 50%), and 37 of 49 go the right way. This missed our marks. The measurements disagree too: monoclinic ZrO2 has 3.45 J/m² by its heat of solution (Radha et al., 2009), and 1.93 by that of adsorbing water (Drazin and Castro, 2015). r²SCAN+rVV10's shifts of the outer atoms, against 18 from diffraction on TiO2, Al2O3, MgO and ZnO: 64% off on average (our mark is 40%), and 12 are too large in size; 16 of 18 have the right sign. This missed our marks. A search with twice the effort, from another seed, found a lower form, by over 0.02 J/m², in 0 of 40 bare films that keep their phase. The largest gain was 0.00 J/m², or 0% of their mean surface energy. The records give the forms so found, but a film with no such start may have missed as much."], "members": [{"member": "HfO2", "note": "A film that we count as having left this phase is 0.22 J/m² lower in r²SCAN+rVV10. Any faces with which it leaves its phase are passed over, so its faces needn't be those that it has at other thicknesses. It was cut through a plane of cations, which left at least one face grooved or stepped, with its outer plane only partly filled. Its layers here are equal groups of cations in order of their heights as cut, and one may span two planes.", "r²SCAN+rVV10": 2.193, "r²SCAN": 1.92, "PBEsol": 1.778, "LDA": 2.021, "one-shot HSE06": 1.747}, {"member": "ZrO2", "note": "A film that we count as having left this phase is 0.21 J/m² lower in r²SCAN+rVV10. It narrowly fails our marks itself, but is counted as keeping its phase, since it has a thicker film's faces. Any faces with which it leaves its phase are passed over, so its faces needn't be those that it has at other thicknesses. It was cut through a plane of cations, which left at least one face grooved or stepped, with its outer plane only partly filled. Its layers here are equal groups of cations in order of their heights as cut, and one may span two planes.", "r²SCAN+rVV10": 1.958, "r²SCAN": 1.698, "PBEsol": 1.554, "LDA": 1.801, "one-shot HSE06": 1.562}, {"member": "Hf0.5Zr0.5O2", "note": "A film that we count as having left this phase is 0.21 J/m² lower in r²SCAN+rVV10. Any faces with which it leaves its phase are passed over, so its faces needn't be those that it has at other thicknesses. It was cut through a plane of cations, which left at least one face grooved or stepped, with its outer plane only partly filled. Its layers here are equal groups of cations in order of their heights as cut, and one may span two planes.", "r²SCAN+rVV10": 2.061, "r²SCAN": 1.797, "PBEsol": 1.645, "LDA": 1.873, "one-shot HSE06": 1.644}], "agreement": {"margin": 0.02, "all methods": {"on_each_member's_sign": {"agree": 3, "disagree": 0}, "on_each_pair's_order": {"agree": 3, "disagree": 0}}, "r²SCAN against r²SCAN+rVV10": {"on_each_member's_sign": {"agree": 3, "disagree": 0}, "on_each_pair's_order": {"agree": 3, "disagree": 0}, "mean_difference": -0.266, "mean_absolute_difference_as_percent_of_the_mean_size": 12.8, "mean_absolute_difference_in_changes_between_members_as_percent_of_their_mean_size": 5.5}, "PBEsol against r²SCAN+rVV10": {"on_each_member's_sign": {"agree": 3, "disagree": 0}, "on_each_pair's_order": {"agree": 3, "disagree": 0}, "mean_difference": -0.412, "mean_absolute_difference_as_percent_of_the_mean_size": 19.9, "mean_absolute_difference_in_changes_between_members_as_percent_of_their_mean_size": 5.1}, "LDA against r²SCAN+rVV10": {"on_each_member's_sign": {"agree": 3, "disagree": 0}, "on_each_pair's_order": {"agree": 3, "disagree": 0}, "mean_difference": -0.172, "mean_absolute_difference_as_percent_of_the_mean_size": 8.3, "mean_absolute_difference_in_changes_between_members_as_percent_of_their_mean_size": 13.2}, "one-shot HSE06 against r²SCAN+rVV10": {"on_each_member's_sign": {"agree": 3, "disagree": 0}, "on_each_pair's_order": {"agree": 3, "disagree": 0}, "mean_difference": -0.42, "mean_absolute_difference_as_percent_of_the_mean_size": 20.3, "mean_absolute_difference_in_changes_between_members_as_percent_of_their_mean_size": 21.3}}}, {"quantity": "the film's energy over the compound's usual crystal, in meV per cation", "methods_and_checks": ["Single points, in VASP unless another code is named, on r²SCAN+rVV10 structures that the learned potential PET-MAD searched, at 0 K with static nuclei. One-shot HSE06 is HSE06's energy and levels on r²SCAN+rVV10's orbitals, without self-consistency. r²SCAN+rVV10's bare surface energies, as means over Wulff shapes, against 17 measured on oxides, nearly all by calorimetry on powders: 28% off on average (our mark is 25%), and 7 are too large in size; the changes between them are 79% off (mark 50%), and 37 of 49 go the right way. This missed our marks. The measurements disagree too: monoclinic ZrO2 has 3.45 J/m² by its heat of solution (Radha et al., 2009), and 1.93 by that of adsorbing water (Drazin and Castro, 2015). r²SCAN+rVV10's shifts of the outer atoms, against 18 from diffraction on TiO2, Al2O3, MgO and ZnO: 64% off on average (our mark is 40%), and 12 are too large in size; 16 of 18 have the right sign. This missed our marks. A search with twice the effort, from another seed, found a lower form, by over 0.02 J/m², in 0 of 40 bare films that keep their phase. The largest gain was 0.00 J/m², or 0% of their mean surface energy. The records give the forms so found, but a film with no such start may have missed as much."], "members": [{"member": "HfO2", "note": "A film that we count as having left this phase is 0.22 J/m² lower in r²SCAN+rVV10. Any faces with which it leaves its phase are passed over, so its faces needn't be those that it has at other thicknesses. It was cut through a plane of cations, which left at least one face grooved or stepped, with its outer plane only partly filled. Its layers here are equal groups of cations in order of their heights as cut, and one may span two planes.", "r²SCAN+rVV10": 914.1, "r²SCAN": 823.4, "PBEsol": 764.1, "LDA": 849.2, "one-shot HSE06": 766.2}, {"member": "ZrO2", "note": "A film that we count as having left this phase is 0.21 J/m² lower in r²SCAN+rVV10. It narrowly fails our marks itself, but is counted as keeping its phase, since it has a thicker film's faces. Any faces with which it leaves its phase are passed over, so its faces needn't be those that it has at other thicknesses. It was cut through a plane of cations, which left at least one face grooved or stepped, with its outer plane only partly filled. Its layers here are equal groups of cations in order of their heights as cut, and one may span two planes.", "r²SCAN+rVV10": 830.6, "r²SCAN": 741.6, "PBEsol": 683.6, "LDA": 771.0, "one-shot HSE06": 700.1}, {"member": "Hf0.5Zr0.5O2", "note": "A film that we count as having left this phase is 0.21 J/m² lower in r²SCAN+rVV10. Any faces with which it leaves its phase are passed over, so its faces needn't be those that it has at other thicknesses. It was cut through a plane of cations, which left at least one face grooved or stepped, with its outer plane only partly filled. Its layers here are equal groups of cations in order of their heights as cut, and one may span two planes.", "r²SCAN+rVV10": 866.1, "r²SCAN": 777.4, "PBEsol": 715.0, "LDA": 794.5, "one-shot HSE06": 728.5}], "agreement": {"margin": 3.0, "all methods": {"on_each_member's_sign": {"agree": 3, "disagree": 0}, "on_each_pair's_order": {"agree": 3, "disagree": 0}}, "r²SCAN against r²SCAN+rVV10": {"on_each_member's_sign": {"agree": 3, "disagree": 0}, "on_each_pair's_order": {"agree": 3, "disagree": 0}, "mean_difference": -89.5, "mean_absolute_difference_as_percent_of_the_mean_size": 10.3, "mean_absolute_difference_in_changes_between_members_as_percent_of_their_mean_size": 2.4}, "PBEsol against r²SCAN+rVV10": {"on_each_member's_sign": {"agree": 3, "disagree": 0}, "on_each_pair's_order": {"agree": 3, "disagree": 0}, "mean_difference": -149.0, "mean_absolute_difference_as_percent_of_the_mean_size": 17.2, "mean_absolute_difference_in_changes_between_members_as_percent_of_their_mean_size": 4.9}, "LDA against r²SCAN+rVV10": {"on_each_member's_sign": {"agree": 3, "disagree": 0}, "on_each_pair's_order": {"agree": 3, "disagree": 0}, "mean_difference": -65.4, "mean_absolute_difference_as_percent_of_the_mean_size": 7.5, "mean_absolute_difference_in_changes_between_members_as_percent_of_their_mean_size": 14.4}, "one-shot HSE06 against r²SCAN+rVV10": {"on_each_member's_sign": {"agree": 3, "disagree": 0}, "on_each_pair's_order": {"agree": 3, "disagree": 0}, "mean_difference": -139.0, "mean_absolute_difference_as_percent_of_the_mean_size": 15.9, "mean_absolute_difference_in_changes_between_members_as_percent_of_their_mean_size": 20.8}}}, {"quantity": "the film's gap, in eV", "methods_and_checks": ["Single points, in VASP unless another code is named, on r²SCAN+rVV10 structures that the learned potential PET-MAD searched, at 0 K with static nuclei. One-shot HSE06 is HSE06's energy and levels on r²SCAN+rVV10's orbitals, without self-consistency. The crystals' ionisation energies in HSE06, one-shot or self-consistent, against 9 from photoemission on oxides and GaN: 7% off on average (our mark is 10%), and 3 are too large in size; the changes between them are 71% off (mark 50%), and 24 of 27 go the right way. This missed our marks. A search with twice the effort, from another seed, found a lower form, by over 0.02 J/m², in 0 of 40 bare films that keep their phase. The largest gain was 0.00 J/m², or 0% of their mean surface energy. The records give the forms so found, but a film with no such start may have missed as much. One-shot gaps are wider than self-consistent ones by 10% in TiO2, 32% in CeO2, and within 5% of them in our other compounds that had both."], "members": [{"member": "HfO2", "note": "A film that we count as having left this phase is 0.22 J/m² lower in r²SCAN+rVV10. Any faces with which it leaves its phase are passed over, so its faces needn't be those that it has at other thicknesses. It was cut through a plane of cations, which left at least one face grooved or stepped, with its outer plane only partly filled. Its layers here are equal groups of cations in order of their heights as cut, and one may span two planes.", "r²SCAN+rVV10": 4.55, "one-shot HSE06": 5.7}, {"member": "ZrO2", "note": "A film that we count as having left this phase is 0.21 J/m² lower in r²SCAN+rVV10. It narrowly fails our marks itself, but is counted as keeping its phase, since it has a thicker film's faces. Any faces with which it leaves its phase are passed over, so its faces needn't be those that it has at other thicknesses. It was cut through a plane of cations, which left at least one face grooved or stepped, with its outer plane only partly filled. Its layers here are equal groups of cations in order of their heights as cut, and one may span two planes.", "r²SCAN+rVV10": 3.81, "one-shot HSE06": 4.97}, {"member": "Hf0.5Zr0.5O2", "note": "A film that we count as having left this phase is 0.21 J/m² lower in r²SCAN+rVV10. Any faces with which it leaves its phase are passed over, so its faces needn't be those that it has at other thicknesses. It was cut through a plane of cations, which left at least one face grooved or stepped, with its outer plane only partly filled. Its layers here are equal groups of cations in order of their heights as cut, and one may span two planes.", "r²SCAN+rVV10": 4.32, "one-shot HSE06": 5.49}], "agreement": {"margin": 0.05, "one-shot HSE06 against r²SCAN+rVV10": {"on_each_member's_sign": {"agree": 3, "disagree": 0}, "on_each_pair's_order": {"agree": 3, "disagree": 0}, "mean_difference": 1.16, "mean_absolute_difference_as_percent_of_the_mean_size": 27.4, "mean_absolute_difference_in_changes_between_members_as_percent_of_their_mean_size": 2.7}}}, {"quantity": "the crystal's ionisation energy through the film's faces, as their mean, in eV", "methods_and_checks": ["Single points, in VASP unless another code is named, on r²SCAN+rVV10 structures that the learned potential PET-MAD searched, at 0 K with static nuclei. One-shot HSE06 is HSE06's energy and levels on r²SCAN+rVV10's orbitals, without self-consistency. The crystals' ionisation energies in HSE06, one-shot or self-consistent, against 9 from photoemission on oxides and GaN: 7% off on average (our mark is 10%), and 3 are too large in size; the changes between them are 71% off (mark 50%), and 24 of 27 go the right way. This missed our marks. A search with twice the effort, from another seed, found a lower form, by over 0.02 J/m², in 0 of 40 bare films that keep their phase. The largest gain was 0.00 J/m², or 0% of their mean surface energy. The records give the forms so found, but a film with no such start may have missed as much. One-shot gaps are wider than self-consistent ones by 10% in TiO2, 32% in CeO2, and within 5% of them in our other compounds that had both."], "members": [{"member": "HfO2", "note": "A film that we count as having left this phase is 0.22 J/m² lower in r²SCAN+rVV10. Any faces with which it leaves its phase are passed over, so its faces needn't be those that it has at other thicknesses. It was cut through a plane of cations, which left at least one face grooved or stepped, with its outer plane only partly filled. Its layers here are equal groups of cations in order of their heights as cut, and one may span two planes.", "r²SCAN+rVV10": 6.76, "one-shot HSE06": 7.52}, {"member": "ZrO2", "note": "A film that we count as having left this phase is 0.21 J/m² lower in r²SCAN+rVV10. It narrowly fails our marks itself, but is counted as keeping its phase, since it has a thicker film's faces. Any faces with which it leaves its phase are passed over, so its faces needn't be those that it has at other thicknesses. It was cut through a plane of cations, which left at least one face grooved or stepped, with its outer plane only partly filled. Its layers here are equal groups of cations in order of their heights as cut, and one may span two planes.", "r²SCAN+rVV10": 7.63, "one-shot HSE06": 8.39}, {"member": "Hf0.5Zr0.5O2", "note": "A film that we count as having left this phase is 0.21 J/m² lower in r²SCAN+rVV10. Any faces with which it leaves its phase are passed over, so its faces needn't be those that it has at other thicknesses. It was cut through a plane of cations, which left at least one face grooved or stepped, with its outer plane only partly filled. Its layers here are equal groups of cations in order of their heights as cut, and one may span two planes.", "r²SCAN+rVV10": 6.81, "one-shot HSE06": 7.57}], "agreement": {"margin": 0.05, "one-shot HSE06 against r²SCAN+rVV10": {"on_each_member's_sign": {"agree": 3, "disagree": 0}, "on_each_pair's_order": {"agree": 2, "disagree": 0, "too_close_to_tell": 1}, "mean_difference": 0.76, "mean_absolute_difference_as_percent_of_the_mean_size": 10.8, "mean_absolute_difference_in_changes_between_members_as_percent_of_their_mean_size": 0.0}}}, {"quantity": "the mean surface stress, in N/m", "methods_and_checks": ["Single points, in VASP unless another code is named, on r²SCAN+rVV10 structures that the learned potential PET-MAD searched, at 0 K with static nuclei. One-shot HSE06 is HSE06's energy and levels on r²SCAN+rVV10's orbitals, without self-consistency. It hasn't been checked against measurements. A search with twice the effort, from another seed, found a lower form, by over 0.02 J/m², in 0 of 40 bare films that keep their phase. The largest gain was 0.00 J/m², or 0% of their mean surface energy. The records give the forms so found, but a film with no such start may have missed as much."], "members": [{"member": "HfO2", "note": "A film that we count as having left this phase is 0.22 J/m² lower in r²SCAN+rVV10. Any faces with which it leaves its phase are passed over, so its faces needn't be those that it has at other thicknesses. It was cut through a plane of cations, which left at least one face grooved or stepped, with its outer plane only partly filled. Its layers here are equal groups of cations in order of their heights as cut, and one may span two planes.", "r²SCAN+rVV10": -0.21}, {"member": "ZrO2", "note": "A film that we count as having left this phase is 0.21 J/m² lower in r²SCAN+rVV10. It narrowly fails our marks itself, but is counted as keeping its phase, since it has a thicker film's faces. Any faces with which it leaves its phase are passed over, so its faces needn't be those that it has at other thicknesses. It was cut through a plane of cations, which left at least one face grooved or stepped, with its outer plane only partly filled. Its layers here are equal groups of cations in order of their heights as cut, and one may span two planes.", "r²SCAN+rVV10": -0.1}, {"member": "Hf0.5Zr0.5O2", "note": "A film that we count as having left this phase is 0.21 J/m² lower in r²SCAN+rVV10. Any faces with which it leaves its phase are passed over, so its faces needn't be those that it has at other thicknesses. It was cut through a plane of cations, which left at least one face grooved or stepped, with its outer plane only partly filled. Its layers here are equal groups of cations in order of their heights as cut, and one may span two planes.", "r²SCAN+rVV10": -0.96}]}]}